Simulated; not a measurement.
{"subject": "Diffusion of one Ru adatom on Cu(111) with Co in a quarter of its top layer", "series": ["Adatoms on Cu(111) with Co in a quarter of its top layer, in which the adatom changes", "Ru adatoms on Cu(111), with a solute in a quarter of its top layer, in which the solute changes"], "substrate": "The cell has Co₄Cu₆₀ and one adatom, in 10.08 × 10.08 Å at 60°, and is 21.7 Å high. It was cut from the fcc crystal (a = 3.564 Å in PBEsol), with close-packed rows along x, and its lowest 32 atoms are held. The added element's arrangement is a chosen model, p(2×2), and wasn't compared with others, such as mixed, clustered or misfitted ones. In PBEsol the slab's moments of over 0.3 μB are all parallel. The clean slab was relaxed in each semilocal method, also from one random shake, which found nothing lower by over 0.02 eV. No other reconstruction was tried, whatever the real face does.", "method": {"PBEsol": "Plane-wave PAW in the DFT code, with a cutoff of 420 eV (the middle of a smooth one), 3 × 3 k-points centred on Γ, Gaussian smearing of 0.15 eV extrapolated to zero, and a dipole correction. Spin is collinear, with a free moment. Each site and saddle is converged to 0.03 eV/Å on DFT's own forces, and each saddle's DFT curvature along its path is negative or nearly zero, unless a doubt says otherwise. Forces had an SCF tolerance of 1e-6 eV an atom, which is looser than the default. Each energy had the default, and the program's search for lower electronic states. In a magnetic slab that search keeps the order of the slab's moments.", "r²SCAN+rVV10": "Converged in the same way at its own lattice constant (-0.1%), with a cutoff of 510 eV. PBEsol's points didn't give its barriers, so it had a search of its own, from those paths.", "RPBE": "Converged in the same way at its own lattice constant (+3.1%), with a cutoff of 420 eV. PBEsol's points didn't give its barriers, so it had a search of its own, from those paths.", "search": "The learned potential PET-OMat-S v1.0.0, corrected to this case's 33 PBEsol points, proposed the structures. From 10 unlike places it found 1 site and traced 4 paths between sites, and 5 exchanges with one surface atom, of which DFT followed the lowest if it came within about 0.6 eV of the hops. Every energy here is DFT's, but which sites a saddle joins, and the stability of each point in other directions, rest on that corrected potential.", "left_out": "The energies have no zero-point or thermal part, and no spin–orbit coupling. The cell is neutral, and the surface has no defects but those named."}, "known_errors": ["No measurement on a strained, capped, alloyed or partly covered metal was compared. Against 87 measured barriers on flat faces, mostly of metals, r²SCAN+rVV10's median error is 26% (0.08 eV), more often too high than too low, which misses our mark of 20%. Between cases that share an adatom or a substrate and differ by over 0.1 eV, it has the right order in 169 of 186 pairs, with a mean error of 47% of the mean difference. The measurements have errors too, and those of different laboratories sometimes differ severalfold. On the 67 that all three have, the median errors are 25% in r²SCAN+rVV10, 26% in PBEsol and 19% in RPBE.", "Against 26 measured adsorption energies of metal atoms, nearly all on metals, r²SCAN+rVV10's median error is 26% (0.53 eV; always guessing the measured median gives 15%), and it binds too strongly in 21. That misses our mark of 10%.", "A harder search from other starts, begun on another potential, was made for 24 random cases of this sort. It changed none of 31 barriers by over 0.03 eV, and 2 more had a value in only one of the searches. Rearranged structures are only met by chance, and it met one over 0.1 eV below the usual search's lowest in 1 of those cases. In one its lowest site was 1.6 eV (20%) higher.", "In 15 random cases on flat metals, two more layers with a finer k-mesh and more vacuum changed barriers by a mean of 0.01 eV (2% of their mean size) and at most 0.03 eV, and adsorption energies by a mean of 0.04 eV (1% or less of their mean size) and at most 0.14 eV. In 1 case the larger cell gave no barrier. In one more the two cells' lowest sites were unlike structures, 2.8 eV apart.", "In 11 random cases on flat metals, a wider cell changed barriers by a mean of 0.01 eV (3% of their mean size) and at most 0.07 eV, and adsorption energies by a mean of 0.04 eV (1% of their mean size) and at most 0.11 eV. In one more the two cells' lowest sites were unlike structures, 1.1 eV apart."], "meanings": "An adsorption energy is from the clean slab and the free atom, and is negative where the atom binds. A barrier for hopping is the highest saddle on the lowest route that was found from the adatom's lowest site to a copy of it, less that site's energy. A structure counts as rearranged, and not as a site, if an atom of the slab has left its place, or if the adatom lies over 2 Å below where it would touch the slab from above (by covalent radii). In an exchange the adatom takes a surface atom's place, and that atom becomes the adatom. Its barrier also counts from the lowest site.", "doubts": ["Some of these results are doubtful; see the notes after them."], "energies_eV": {"barrier for hopping, in the easiest direction": {"PBEsol": 0.938, "r²SCAN+rVV10": 0.498, "RPBE": 0.838}, "barrier for exchange with a surface atom": {"PBEsol": 1.179, "RPBE": 1.008}, "adsorption energy": {"PBEsol": -5.005, "r²SCAN+rVV10": -4.149, "RPBE": -3.733}, "energy after an exchange, from the adatom's lowest site": {"PBEsol": -1.203}}, "agreement_between_methods": ["The barrier for hopping spans 0.440 eV among these 3 methods, or 58% of their mean size.", "The adsorption energy spans 1.272 eV among these 3 methods, or 30% of their mean size.", "Of the easiest hop and exchange, the easiest hop is lower in PBEsol and RPBE.", "They agree on the sign of each energy that more than one of them gives."], "rates_per_second": {"about": "At 25, 100, 250 and 400 °C, for crossing one copy of that saddle from the site that its barrier counts from, by transition-state theory with no tunnelling or recrossing. Every method takes PBEsol's prefactors, which treat the adatom alone, on a held slab, as a quantum harmonic oscillator. The prefactors haven't been checked against measurements, and an error of 0.1 eV in a barrier changes a rate 49-fold at 25 °C and 5.6-fold at 400 °C.", "hopping, in the easiest direction": {"prefactor": "1.5e12, 1.4e12, 1.4e12, 1.4e12 (from vibrations of 1.2, 3.6 and 6.2 THz at the site, and 3.5 and 5.6 THz across the saddle)", "PBEsol": "2.0e-4, 3.1e-1, 1.3e3, 1.4e5", "r²SCAN+rVV10": "5.5e3, 2.7e5, 2.3e7, 2.7e8", "RPBE": "9.9e-3, 7.0e0, 1.2e4, 7.7e5", "fastest_over_slowest": "2.7e7, 8.8e5, 1.7e4, 2.0e3"}, "exchange with a surface atom": {"prefactor": "1.5e12, 1.4e12, 1.4e12, 1.4e12 (assumed to be that for hopping in the easiest direction, so these rates may be tenfold off or more)", "PBEsol": "1.7e-8, 1.7e-4, 6.3e0, 2.1e3", "RPBE": "1.3e-5, 3.5e-2, 2.8e2, 4.1e4", "fastest_over_slowest": "7.8e2, 2.0e2, 44, 19"}}, "routes_in_PBEsol": {"barrier for hopping, in the easiest direction": "Routes of this height span the whole plane. On the corrected potential one of them has 4 moves, of 1.3, 0.7, 3.1 and 0.7 Å, and advances by (2.5, -4.4) Å.", "barrier for exchange with a surface atom": "On the corrected potential the Cu atom that is pushed out ends 3.0 Å from where the adatom was."}, "sites_and_saddles_in_PBEsol": {"lowest site": {"place": "0.3 Å from a bridge", "nearest_neighbours_A": "1 Co at 2.15, 1 Cu at 2.39", "height_over_the_clean_slab's_outermost_atom_A": 1.68, "most_displaced_atom_of_the_slab": "Cu, by 0.14 Å", "adatom's_Bader_charge_e": -0.01, "adatom's_Hirshfeld_moment_muB_along_the_top_layer's": 2.01, "change_in_the_work_function_eV": -0.46, "atoms_around_the_adatom_A": "Ru 0.00 0.00 0.00; Co -0.58 -0.94 -1.84; Cu 0.80 1.46 -1.72; Cu 1.96 -0.82 -1.58; Cu -1.73 1.33 -1.57; Cu 0.74 -3.03 -1.65; Cu -3.06 -0.85 -1.66; Cu -0.53 0.61 -3.73; Cu -1.81 -3.04 -1.68; Cu 3.28 1.35 -1.67; Cu -0.53 3.55 -1.67; Cu 0.75 -1.58 -3.74"}, "saddle of the hop": {"energy_over_the_lowest_site_eV": 0.938, "place": "0.4 Å from an hcp hollow (above an atom of the second layer)", "nearest_neighbours_A": "1 Cu at 2.28, 2 Cu at 2.42", "height_over_the_clean_slab's_outermost_atom_A": 1.67, "most_displaced_atom_of_the_slab": "Cu, by 0.33 Å", "adatom's_Bader_charge_e": 0.0, "adatom's_Hirshfeld_moment_muB_along_the_top_layer's": 2.12, "change_in_the_work_function_eV": -0.43, "adatom's_rough_share_of_the_motion_along_the_path": 0.66, "atoms_around_the_adatom_A": "Ru 0.00 0.00 0.00; Cu -1.11 0.64 -1.89; Cu 0.44 -1.72 -1.65; Cu 1.71 0.48 -1.65; Co -2.04 -1.59 -1.61; Co 0.35 2.56 -1.62; Cu 0.36 -0.21 -3.71; Co 2.94 -1.70 -1.72; Cu -3.48 0.52 -1.66; Cu -2.19 2.75 -1.66"}, "saddle of the exchange": {"energy_over_the_lowest_site_eV": 1.179, "nearest_neighbours_A": "1 Co at 2.15, 1 Cu at 2.33, 1 Cu at 2.37", "height_over_the_clean_slab's_outermost_atom_A": 1.35, "most_displaced_atom_of_the_slab": "Cu, by 1.80 Å, with its neighbours 1 Co at 2.26, 1 Cu at 2.31, 1 Ru at 2.33 Å", "adatom's_Bader_charge_e": -0.03, "adatom's_Hirshfeld_moment_muB_along_the_top_layer's": 1.74, "change_in_the_work_function_eV": -0.25, "adatom's_rough_share_of_the_motion_along_the_path": 0.41, "atoms_around_the_adatom_A": "Ru 0.00 0.00 0.00; Co 0.37 -1.53 -1.47; Cu -1.85 1.42 0.05; Cu 1.75 0.79 -1.39; Cu -2.10 -1.29 -1.23; Cu 0.24 2.74 -1.22; Cu 0.33 0.05 -3.35; Cu 2.88 -1.45 -1.34; Cu -3.52 0.77 -1.40; Cu -0.95 -3.59 -1.34; Cu -2.16 0.05 -3.37; Co -2.23 3.02 -1.49; Cu -0.93 -2.13 -3.39; Cu -0.93 2.20 -3.37; Cu 1.62 -3.61 -1.34"}, "end of the exchange": {"energy_over_the_lowest_site_eV": -1.203, "nearest_neighbours_A": "1 Co at 2.38, 1 Cu at 2.44, 1 Cu at 2.52, 1 Co at 2.53, 1 Cu at 2.53, 2 Cu at 2.54, 2 Cu at 2.55, 1 Cu at 2.60", "height_over_the_clean_slab's_outermost_atom_A": 0.01, "most_displaced_atom_of_the_slab": "Cu, by 2.42 Å, with its neighbours 1 Co at 2.32, 1 Cu at 2.41, 1 Ru at 2.44 Å", "place": "in the place of the atom that it pushed out", "adatom's_Bader_charge_e": -0.2, "adatom's_Hirshfeld_moment_muB_along_the_top_layer's": -0.31, "change_in_the_work_function_eV": -0.33, "atoms_around_the_adatom_A": "Ru 0.00 0.00 0.00; Co 2.38 0.01 -0.04; Cu -1.44 0.68 1.85; Cu 1.21 -2.21 0.03; Co -2.52 -0.01 -0.08; Cu 1.23 -0.73 -2.08; Cu -0.04 1.49 -2.06; Cu -1.30 -2.19 0.07; Cu -1.30 -0.72 -2.07; Cu 1.21 2.25 0.04; Cu -1.29 2.26 0.03; Cu 2.47 1.47 -2.03; Cu -0.04 -2.90 -2.03; Cu -2.56 1.48 -2.05"}}, "in_the_other_searches": {"r²SCAN+rVV10": {"lowest site": {"place": "0.4 Å from an hcp hollow (above an atom of the second layer)", "nearest_neighbours_A": "1 Co at 2.20, 2 Cu at 2.48", "size_of_the_adatom's_moment_muB": 2.52}, "saddle of the easiest hop": {"place": "an hcp hollow (above an atom of the second layer)", "nearest_neighbours_A": "1 Cu at 2.38, 2 Cu at 2.43", "size_of_the_adatom's_moment_muB": 2.6}}, "RPBE": {"lowest site": {"place": "0.4 Å from an hcp hollow (above an atom of the second layer)", "nearest_neighbours_A": "1 Co at 2.20, 2 Cu at 2.52", "size_of_the_adatom's_moment_muB": 2.27}, "saddle of the easiest hop": {"place": "0.3 Å from an hcp hollow (above an atom of the second layer)", "nearest_neighbours_A": "1 Cu at 2.37, 2 Cu at 2.48", "size_of_the_adatom's_moment_muB": 2.31}}}, "clean_surface": {"work_function_eV": {"PBEsol": 4.97, "r²SCAN+rVV10": 4.96, "RPBE": 4.58}, "top_layer's_d_band_centre_from_the_Fermi_level_eV": {"PBEsol": {"Co": -1.06, "Cu": -2.46}}, "largest_Hirshfeld_moment_of_an_atom_muB": {"PBEsol": 1.55, "r²SCAN+rVV10": 1.91, "RPBE": 1.76}}, "free_atom": {"moment_muB": {"PBEsol": 4.0, "r²SCAN+rVV10": 4.0, "RPBE": 4.0}}, "notes_on_the_results": {"doubts": ["PBEsol converged on a lower minimum than the one given, which the search's last paths don't include, so it may have missed a lower site.", "The separate search in r²SCAN+rVV10 gave a lower barrier for hopping in the easiest direction. Its saddle isn't quite PBEsol's, so the difference may be a missed path's, and not the functional's."]}, "run_times": ["r²SCAN+rVV10 relaxation of a bulk metal in the DFT code (1 atoms): 8 s on 8 vCPUs (AMD EPYC).", "r²SCAN+rVV10 relaxation of a clean slab (64 atoms): 3,231 s on 16 vCPUs (AMD EPYC).", "PBEsol relaxation of a bulk metal in the DFT code (1 atoms): 7 s on 8 vCPUs (AMD EPYC).", "PBEsol relaxation of a clean slab, 2 runs (64 atoms): 38 to 517 s each on 16 vCPUs (AMD EPYC).", "search for sites and paths on the learned potential PET-OMat-S v1.0.0 (65 atoms): 217 s on 8 vCPUs (AMD EPYC).", "PBEsol single points that steer the search in the DFT code, 9 runs (65 atoms): 127 to 551 s each on 16 vCPUs (AMD EPYC, Intel Xeon).", "search for sites and paths on the learned potential PET-OMat-S v1.0.0, corrected to the DFT points so far, 25 runs (65 atoms): 70 to 372 s each on 8 vCPUs (AMD EPYC, Intel Xeon).", "PBEsol points that settle a minimum, and its search for lower states, in the DFT code, 5 runs (65 atoms): 581 to 3,701 s each on 16 vCPUs (AMD EPYC, Intel Xeon).", "PBEsol points that settle a saddle, and its search for lower states, in the DFT code, 2 runs (65 atoms): 700 to 2,405 s each on 16 vCPUs (AMD EPYC).", "PBEsol single point of a clean slab, with the search for lower states, in the DFT code (64 atoms): 455 s on 16 vCPUs (AMD EPYC).", "PBEsol states of a free atom in the DFT code (1 atoms): 14 s on 8 vCPUs (AMD EPYC).", "PBEsol single points for the adatom's vibrations in the DFT code, 2 runs (65 atoms): 272 to 418 s each on 16 vCPUs (AMD EPYC, Intel Xeon 6975P-C).", "r²SCAN+rVV10 single point of a clean slab, with the search for lower states, in the DFT code (64 atoms): 2,646 s on 16 vCPUs (AMD EPYC).", "r²SCAN+rVV10 states of a free atom in the DFT code (1 atoms): 43 s on 8 vCPUs (AMD EPYC).", "r²SCAN+rVV10 points that settle a minimum, and its search for lower states, in the DFT code, 3 runs (65 atoms): 6,044 to 7,779 s each on 16 vCPUs (Intel Xeon, Intel Xeon 6975P-C).", "r²SCAN+rVV10 points that settle a saddle, and its search for lower states, in the DFT code, 3 runs (65 atoms): 4,058 to 9,611 s each on 16 vCPUs (AMD EPYC, Intel Xeon).", "r²SCAN+rVV10 single points that steer the search in the DFT code, 3 runs (65 atoms): 803 to 2,215 s each on 16 vCPUs (AMD EPYC, Intel Xeon).", "RPBE relaxation of a bulk metal in the DFT code (1 atoms): 6 s on 8 vCPUs (AMD EPYC).", "RPBE relaxation of a clean slab, 2 runs (64 atoms): 41 to 1,296 s each on 16 vCPUs (AMD EPYC).", "RPBE single point of a clean slab, with the search for lower states, in the DFT code (64 atoms): 1,480 s on 16 vCPUs (AMD EPYC).", "RPBE states of a free atom in the DFT code (1 atoms): 16 s on 8 vCPUs (AMD EPYC).", "RPBE points that settle a minimum, and its search for lower states, in the DFT code, 3 runs (65 atoms): 2,192 to 2,778 s each on 16 vCPUs (AMD EPYC, Intel Xeon).", "RPBE points that settle a saddle, and its search for lower states, in the DFT code, 3 runs (65 atoms): 1,932 to 4,357 s each on 16 vCPUs (AMD EPYC, Intel Xeon).", "RPBE single points that steer the search in the DFT code, 6 runs (65 atoms): 613 to 1,336 s each on 16 vCPUs (AMD EPYC 9755, Intel Xeon).", "PBEsol points that settle a saddle, and its search for lower states, in the DFT code (65 atoms): 84 s on one H100.", "r²SCAN+rVV10 points that settle a saddle, and its search for lower states, in the DFT code (65 atoms): 230 s on one H100.", "r²SCAN+rVV10 single points that steer the search in the DFT code, 3 runs (65 atoms): 45 to 69 s each on one H100.", "r²SCAN+rVV10 points that settle a minimum, and its search for lower states, in the DFT code (65 atoms): 165 s on one H100.", "RPBE points that settle a saddle, and its search for lower states, in the DFT code (65 atoms): 144 s on one H100.", "RPBE single points that steer the search in the DFT code, 4 runs (65 atoms): 29 to 35 s each on one H100.", "RPBE points that settle a minimum, and its search for lower states, in the DFT code (65 atoms): 128 s on one H100.", "PBEsol points that settle a minimum, and its search for lower states, in the DFT code (65 atoms): 62 s on one H100."]}